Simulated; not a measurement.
{"film": "amorphous Na₂Si₂O₅", "guest": "Pt", "charge": "0", "method": "Plane-wave PAW DFT in our DFT code, at Γ, in fixed periodic cells with one added atom of the guest. Many starts were proposed by a learned potential, and r²SCAN found every structure here, with a cutoff of 330 eV, coarse grids and a held total spin. Energies are single points at those structures, with a free spin and the program's search for lower electronic states, in r²SCAN, r²SCAN+rVV10 and PBEsol at 570 eV, and in HSE06 and DD-PBE0 at 510 eV. (The cutoffs are smooth, and the program's warnings quote their upper ends, 10% higher.) Another method may prefer another site, spin or path than r²SCAN's. DD-PBE0 is PBE0 with 1/ε∞ of exact exchange, here 0.44. A full shell with a wide gap was tested for a magnetic state only in r²SCAN. There is no spin–orbit coupling, and no thermal or zero-point term. A cell's highest filled and lowest empty Kohn–Sham levels are given where they lie at the guest, shifted for its images, which can put them outside the gap.", "cells": "The film is modelled by 6 periodic cells, with no surface, which were chosen from 8 for a low energy, a wide gap and few dangling bonds. First the learned potential PET-MAD-S 1.6 quenched them from the melt at a median rate of about 70 K/ps, with springs to keep hot anions from pairing. r²SCAN, in an earlier build of our DFT code, then aged each by keeping whichever of over 100 local disturbances lowered it, and r²SCAN+rVV10 relaxed it to zero stress. This record uses 2 of them.", "check_against_measurements": "This film and charge haven't been checked. In the method's main check, which it missed, singly charged ions' barriers in SiO₂ and As₂Se₃ were about a quarter too low. Six looser comparisons were from 56% too low to 31% too high, and four disputed or doubtful measurements were missed by factors of 2 to 9.", "known_errors": "Cells' barriers scatter by a median 21% of their mean. A missed chain leaves a barrier too high, and a missed site too low. Searched twice as hard from another seed, 11 barriers under 2.8 eV moved by a mean of 7% (37% at worst). Higher ones are usually too high: 11 moved by a mean of 12% (39% at worst), mostly downwards. The RPA, at r²SCAN's structures, differed from 113 full shells' barriers by a mean of 4%, and VASP's r²SCAN from 14 barriers by 1%. In cells four times as large, 9 barriers at charge +1 moved by a mean of 1.4%, and 3 other saddles weren't found again. Real films have rarer and deeper traps, and other defects, than a few small cells do.", "film_alone": {"atoms_in_a_cell": {"Na": 24, "O": 60, "Si": 24}, "density_g_per_cm3": 2.49, "r²SCAN_permittivity_at_Γ_as_a_median_of_three_cells": {"static": 5.92, "optical": 2.27}, "gap_at_Γ_eV": {"r²SCAN": 4.28, "r²SCAN+rVV10": 4.16, "PBEsol": 3.69, "HSE06": 5.36, "DD-PBE0": 8.0}}, "definitions": "A cell's barrier is the highest top on the lowest chain of hops found that takes the guest from its lowest site to a site at least 10 Å away, and counts from the lowest site. The search, in r²SCAN, pulled the guest from the low sites in many directions, ran elastic bands between some of them, converged the saddles that mattered, and relaxed to both sides of each. The other methods were run only at the first site and r²SCAN's one or two highest tops, so they can miss their own highest. It's that atom's own barrier, with no field and no other defect. The charge is the whole cell's, and the barrier has no correction for its images. The film's strain energy is that of its atoms as they stand, with the guest taken away, over the untouched film. Its lasting change compares the last site with the first, each emptied and relaxed. Two of the film's atoms count as bonded up to 0.33 Å over their covalent radii's sum, unless both are Si, Ge, B or P and they share two or more N, O or C neighbours. A bond is listed as broken or made only if their distance also changes by over 0.5 Å, and a metal's contacts with metals, Si or Ge aren't listed.", "this_charge's_mean_energy_over_the_stablest_at_mid-gap_eV": {"r²SCAN": 0.0, "HSE06": 0.48}, "mean_barrier_eV": {"r²SCAN": 2.36, "r²SCAN+rVV10": 2.35, "PBEsol": 2.35, "HSE06": 2.33, "DD-PBE0": 2.34}, "methods_spread_percent_of_r²SCAN's": 1, "methods_agree_on_the_cells'_order": false, "rates": {"about": "log₁₀ of the rate a second of such a move, from each method's mean barrier, with an assumed prefactor of 10¹³ a second, no field, and the film and the charge unchanged. An error of 0.2 eV is 1.5 powers of ten at 400 °C.", "100 °C": {"r²SCAN": -18.9, "r²SCAN+rVV10": -18.7, "PBEsol": -18.7, "HSE06": -18.5, "DD-PBE0": -18.6, "r²SCAN's_slowest_and_fastest_cells": [-19.3, -18.4]}, "400 °C": {"r²SCAN": -4.7, "r²SCAN+rVV10": -4.6, "PBEsol": -4.6, "HSE06": -4.4, "DD-PBE0": -4.5, "r²SCAN's_slowest_and_fastest_cells": [-4.9, -4.4]}}, "by_cell": {"cell 1": {"search": "7 paths that a learned potential proposed, 211 pulls (7 of them drawing together atoms of the film that had lost a bond) and 12 bands met 181 sites and 49 converged saddles, in 12,164 force calls, of which the last 3,895 gained little or nothing.", "barrier_eV": {"r²SCAN": 2.39, "r²SCAN+rVV10": 2.4, "PBEsol": 2.35, "HSE06": 2.3, "DD-PBE0": 2.33}, "r²SCAN": {"lowest_site": {"film's_bonds_changed": {"broken": {"Na–O": 4, "Si–O": 1}, "made": {"Na–O": 4, "Si–O": 1}}, "neighbours_Å": "O 2.06, O 2.06, Na 2.75, Na 2.84", "guest's_Bader_charge_e": -0.26, "cell's_moment_μB": 0, "highest_filled_level": {"over_the_film's_valence_edge_eV": 2.08, "share_on_the_guest": 0.74}, "film's_strain_energy_eV": 0.78, "atoms_within_3.6_Å_of_the_guest_xyz": "O -1.55 0.73 -1.14; O 1.52 -0.66 1.22; Na -1.42 -0.95 2.16; Na -0.66 -2.60 -0.94; Na 2.37 1.40 0.79; Na -2.07 2.07 0.53; Si 1.50 -2.24 1.32; Si -1.80 -0.27 -2.39; O -0.30 -0.22 -3.19; O 1.75 2.42 -1.39; O 1.55 -3.07 -0.10; O 0.19 -2.74 2.15; O 1.59 -1.97 -2.43; Si 1.24 -0.65 -3.28; O -2.50 -2.43 0.82; Na -0.20 2.14 -2.88"}, "highest_top": {"distance_from_the_lowest_site_Å": 3.8, "film's_bonds_changed_since_then": {"broken": {"Na–O": 6, "Si–O": 1}, "made": {"Na–O": 6, "Si–O": 1}}, "neighbours_Å": "O 1.99, O 2.57, Na 2.72, Na 2.75, Na 2.79, Na 3.20", "guest's_Bader_charge_e": -0.2, "cell's_moment_μB": 0, "highest_filled_level": {"over_the_film's_valence_edge_eV": 2.1, "share_on_the_guest": 0.8}, "lowest_empty_level": {"over_the_film's_valence_edge_eV": 3.69, "share_on_the_guest": 0.43}, "film's_strain_energy_eV": 0.72, "atoms_within_3.6_Å_of_the_guest_xyz": "O -0.66 1.71 0.78; O 0.48 -2.03 1.50; Na -1.37 -2.07 -1.11; Na 1.56 1.61 1.59; Na -2.72 0.53 0.31; Si -0.10 -1.17 2.79; O 0.23 -1.69 -2.62; O 0.32 0.30 3.12; O 1.87 2.52 -0.55; Na 1.89 -2.33 -1.10; Si -1.05 3.05 0.02; O -2.92 -1.81 0.38; O -1.74 -1.34 2.80; O -1.54 0.23 -3.24"}, "hops": [{"top_eV": 2.16, "neighbours_at_the_top_Å": "O 2.04, Si 2.39, O 2.43, Na 2.77, Na 2.79, Na 2.91", "next_site_eV": 1.16, "neighbours_there_Å": "O 2.02, O 2.05, Na 2.79, Na 2.80, Na 2.82, Na 3.21", "guest_moves_Å": 2.0, "film's_largest_move_Å": 1.6}, {"top_eV": 2.11, "neighbours_at_the_top_Å": "O 1.99, O 2.31, Si 2.37, O 2.60, Na 2.71, Na 2.89, Na 2.90", "next_site_eV": 0.73, "neighbours_there_Å": "O 2.01, O 2.05, Na 2.71, Na 2.79, Na 3.20", "guest_moves_Å": 1.3, "film's_largest_move_Å": 3.1, "lesser_sites_passed": 5}, {"top_eV": 2.39, "neighbours_at_the_top_Å": "O 1.99, O 2.57, Na 2.72, Na 2.75, Na 2.79, Na 3.20", "next_site_eV": 0.65, "neighbours_there_Å": "O 2.05, O 2.10, Na 2.62, Na 2.86, Na 2.92", "guest_moves_Å": 2.5, "film's_largest_move_Å": 1.4, "lesser_sites_passed": 2}, {"top_eV": 1.94, "neighbours_at_the_top_Å": "O 1.97, Si 2.47, Na 2.86", "next_site_eV": 0.68, "neighbours_there_Å": "O 2.02, O 2.11, Si 2.33, Na 2.87, Na 2.93", "guest_moves_Å": 3.6, "film's_largest_move_Å": 0.5, "lesser_sites_passed": 3}, {"top_eV": 2.21, "neighbours_at_the_top_Å": "O 2.02, O 2.31, Na 2.84, Na 3.04", "next_site_eV": 1.05, "neighbours_there_Å": "O 1.99, O 2.09, Na 2.83, Na 2.91", "guest_moves_Å": 3.7, "film's_largest_move_Å": 2.0, "lesser_sites_passed": 4}, {"top_eV": 2.21, "neighbours_at_the_top_Å": "O 1.97, O 2.55, Na 2.80, Na 2.89", "next_site_eV": 1.73, "neighbours_there_Å": "O 1.98, O 2.15, Na 2.80, Na 2.95, Na 3.12", "guest_moves_Å": 1.2, "film's_largest_move_Å": 1.7, "lesser_sites_passed": 2}], "film's_bonds_changed_at_the_end": {"broken": {"Na–O": 9, "Si–O": 1}, "made": {"Na–O": 6, "Si–O": 1}}, "lasting_change_in_the_film_eV": -0.06}}, "cell 2": {"search": "6 paths that a learned potential proposed, 184 pulls and 15 bands met 158 sites and 42 converged saddles, in 9,490 force calls, of which the last 3,962 gained little or nothing.", "barrier_eV": {"r²SCAN": 2.32, "r²SCAN+rVV10": 2.29, "PBEsol": 2.36, "HSE06": 2.37, "DD-PBE0": 2.34}, "r²SCAN": {"lowest_site": {"film's_bonds_changed": {"broken": {"Na–O": 2}, "made": {"Na–O": 1}}, "neighbours_Å": "O 2.02, O 2.08, Na 2.75, Na 2.79, Na 3.14", "guest's_Bader_charge_e": -0.26, "cell's_moment_μB": 0, "highest_filled_level": {"over_the_film's_valence_edge_eV": 1.9, "share_on_the_guest": 0.75}, "film's_strain_energy_eV": 1.01, "atoms_within_3.6_Å_of_the_guest_xyz": "O 1.68 0.99 0.55; O -1.72 -1.04 -0.51; Si -2.68 0.24 -0.44; Na 2.12 -1.65 0.60; Na -0.28 2.39 -1.41; O -2.73 1.09 0.98; Na -0.95 0.04 2.99; O -2.45 1.31 -1.66; Si 3.13 1.12 -0.12; Na -1.14 -3.21 0.01; O 1.26 -3.30 -0.54"}, "highest_top": {"distance_from_the_lowest_site_Å": 9.5, "film's_bonds_changed_since_then": {"broken": {"Na–O": 3}, "made": {"Na–O": 2}}, "neighbours_Å": "O 2.11, O 2.49, Na 2.67, Na 3.06", "guest's_Bader_charge_e": -0.15, "cell's_moment_μB": 0, "highest_filled_level": {"over_the_film's_valence_edge_eV": 2.06, "share_on_the_guest": 0.81}, "film's_strain_energy_eV": 0.73, "atoms_within_3.6_Å_of_the_guest_xyz": "O 0.76 -0.34 -1.93; O 0.96 0.76 2.17; Na -1.61 -0.58 -2.04; O -1.95 -0.85 1.67; O 2.25 -1.94 -0.35; Na 0.49 2.89 -0.87; Si 1.89 -1.64 -1.93; O -0.03 -3.09 0.79; Si 1.33 -0.58 3.00; Na -1.51 0.82 2.91; Si 1.60 -2.88 0.86; O 1.83 -1.90 2.21; Si 1.89 0.70 -2.80; O -3.46 -0.54 -0.57; O -1.17 -2.93 -1.69; Si -3.18 -1.42 0.84"}, "hops": [{"top_eV": 2.16, "neighbours_at_the_top_Å": "O 1.97, Na 2.70, Na 2.73, Na 2.75, Na 3.49", "next_site_eV": 0.0, "neighbours_there_Å": "O 2.04, O 2.08, Na 2.67, Na 2.71, Na 3.19", "guest_moves_Å": 2.9, "film's_largest_move_Å": 1.0}, {"top_eV": 1.97, "neighbours_at_the_top_Å": "O 2.07, Na 3.08, Na 3.16, Na 3.20", "next_site_eV": 1.08, "neighbours_there_Å": "O 2.05, O 2.11, Si 2.46, Na 2.89, Na 2.90, Na 3.52", "guest_moves_Å": 3.7, "film's_largest_move_Å": 0.6, "lesser_sites_passed": 3}, {"top_eV": 2.13, "neighbours_at_the_top_Å": "O 2.01, O 2.58, Si 2.65, Na 2.77, Na 2.80, Na 3.06", "next_site_eV": 0.75, "neighbours_there_Å": "O 2.03, O 2.05, Na 2.75", "guest_moves_Å": 1.7, "film's_largest_move_Å": 1.3, "lesser_sites_passed": 1}, {"top_eV": 2.08, "neighbours_at_the_top_Å": "O 1.99, O 2.44, Na 2.95", "next_site_eV": 1.05, "neighbours_there_Å": "O 2.03, O 2.10, Na 2.66", "guest_moves_Å": 1.8, "film's_largest_move_Å": 1.7, "lesser_sites_passed": 3}, {"top_eV": 2.27, "neighbours_at_the_top_Å": "O 2.05, Na 2.60, Na 2.94, Na 3.41", "next_site_eV": 1.17, "neighbours_there_Å": "O 2.06, O 2.08, Na 3.11, Na 3.22", "guest_moves_Å": 3.4, "film's_largest_move_Å": 0.9, "lesser_sites_passed": 3}, {"top_eV": 2.32, "neighbours_at_the_top_Å": "O 2.11, O 2.49, Na 2.67, Na 3.06", "next_site_eV": 1.61, "neighbours_there_Å": "O 2.06, O 2.20, Na 2.57, Na 3.32", "guest_moves_Å": 1.5, "film's_largest_move_Å": 0.8}], "film's_bonds_changed_at_the_end": {"broken": {"Na–O": 4}, "made": {"Na–O": 3}}, "lasting_change_in_the_film_eV": 0.0}}}, "run_times": ["further relaxations at one charge, in r²SCAN at the searches' cutoff, in our DFT code, 2 runs (109 atoms): 80 to 86 s each on one H100.", "a stretch of the search for hops, in r²SCAN at the searches' cutoff, in our DFT code, 5 runs (109 atoms): 311 to 556 s each on one H100.", "searches for saddles and their ends with a learned potential, and not DFT, 4 runs (109 atoms): 625 to 841 s each on one shared H100.", "saddles from proposed paths, in r²SCAN at the searches' cutoff, in our DFT code, 2 runs (109 atoms): 100 to 130 s each on one H100.", "bands that could complete a lower chain, in r²SCAN at the searches' cutoff, in our DFT code, 3 runs (109 atoms): 38 to 53 s each on one H100.", "single points in r²SCAN, with the search for lower states, in our DFT code, 7 runs (108 to 109 atoms): 39 to 813 s each on 8 vCPUs (AMD EPYC 9755).", "single points in r²SCAN, then r²SCAN+rVV10, then PBEsol, with the search for lower states, in our DFT code, 6 runs (109 atoms): 259 to 345 s each on 8 vCPUs (AMD EPYC 9755).", "single points in HSE06, then DD-PBE0, with the search for lower states, in our DFT code, 6 runs (109 atoms): 31 to 52 s each on one H100.", "relaxations of the film with the guest taken out, in r²SCAN at the searches' cutoff, in our DFT code, 2 runs (108 atoms): 181 to 312 s each on 4 vCPUs (AMD EPYC 9755)."]}